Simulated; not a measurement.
{"formula": "KNaCuCl3", "space_group": "Cmcm", "property": "orbital make-up of the electronic states", "method": {"name": "r²SCAN, with Löwdin's projections of the states", "program": "our DFT code", "known_error": "In our tests on 61 crystals, our DFT code and VASP agreed within 0.05 eV on a centre and 1 point on a share nine times in ten, but another choice of orbitals often changes a share by 10 to 60% of itself, and typically moves a centre by 0.1 eV, or by 0.3 for an early metal's d and 0.7 for a metal's p."}, "notes": ["Our DFT code projects the states on free atoms' orbitals, made orthogonal by Löwdin's method, and our own script averages over energy, so counts and shares are approximate.", "A shell's centre is the mean energy of the middle 80% of its filled states, over all its element's atoms, and its marks are the means around their 10% and 90% points. Its count includes its share of the bonds, so a formally empty shell has one too.", "Energies are from the valence-band top, and states are counted down to −12 eV, or −17 for K 3p and Cl 3p. A shell may have gaps between its marks, so its centre is a mean and needn't be a level. Weight in a distant band can pull a mark far out, and the centre too.", "The shares of the highest filled and the lowest empty state are means over any states that are degenerate with them. Those within 0.3 eV can differ, since a flatter band nearby can outweigh that state.", "The remaining notes are on the crystal's structure and ground state.", "r²SCAN binds monovalent Cu in halides too weakly against divalent Cu and the metal, by 0.3 to 0.5 eV for each Cu atom in our tests against measurement. So it makes the real CuCl, CuBr and CuI unstable, and halides with less Cu too stable.", "r²SCAN puts Cu's and Ag's filled d levels too high, so such a compound's gap is typically 1 to 2 eV too narrow, and can close."], "caution": "Some of these results are doubtful; see the notes after them.", "structure": {"cell": {"a": 4, "b": 13.457, "c": 10.5}, "sites": [["K", "4c", 0, 0.2548, 0.25], ["Na", "4a", 0, 0, 0], ["Cu", "4c", 0, 0.5364, 0.25], ["Cl", "4c", 0, 0.9383, 0.25], ["Cl", "8f", 0, 0.367, 0.5697]], "relaxed_in": "r²SCAN", "starting_structure": "a calculated one from the Alexandria database"}, "values": {"filled_shells": {"K 3p": {"electrons_per_atom": 6.0, "centre_eV": -13.68, "lower_mark_eV": -13.7, "upper_mark_eV": -13.6}, "Cu 3d": {"electrons_per_atom": 9.9, "centre_eV": -0.52, "lower_mark_eV": -2.6, "upper_mark_eV": -0.1}, "Cl 3p": {"electrons_per_atom": 5.7, "centre_eV": -3.72, "lower_mark_eV": -4.8, "upper_mark_eV": -2.2}}, "shares_within_0.3_eV_of_the_valence_band_top_percent": {"Cu 3d": 81, "Cl 3p": 17, "the rest": 2}, "shares_within_0.3_eV_of_the_conduction_band_bottom_percent": {"Cl 3p": 7, "the rest": 93}, "shares_of_the_highest_filled_state_percent": {"Cu 3d": 80, "Cl 3p": 20, "the rest": 1}, "shares_of_the_lowest_empty_state_percent": {"Cl 3p": 4, "the rest": 95}}, "ground_state": {"method": "r²SCAN", "program": "our DFT code", "energy_above_hull_meV_per_atom": 17, "magnetic_order": "none"}, "notes_on_the_results": {"notes": ["The highest energy at which K 3p holds most of the states is −13.59 eV, and the next band begins 7.95 eV above that.", "The rest of the states lies in shells that aren't named, such as most elements' outer s, or in no orbital, as between the atoms. At the conduction-band bottom it is so large that the named shells are a poor description. Most metals' empty p shells aren't projected on, so their neighbours' counts and shares take in part of that weight."]}, "run_times": {"this_property": ["Our DFT code, r²SCAN single point with density of states (12 atoms, 147 k-points, 1,350-point k-mesh for the density of states): 81 s on 16 vCPUs (Intel Xeon)."]}}